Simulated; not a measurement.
{"formula": "C13H13ClCuN2O2", "space_group": "P-1", "property": "magnetic ground state among collinear orders", "method": {"name": "r²SCAN+rVV10", "program": "dft", "known_error": "On insulators without a U in our tests, it told rightly whether a magnet has a net moment or is an antiferromagnet in 124 of 135, missed measured ordered moments by 0.4 μB on average, and gave an order to 9 of 22 that really have none. Its competing phases and elements may have used any of our builds. Put on one zero, their energies agreed within 0.13 meV per atom in nine of ten, but about one magnetic run in fifty ended in another state."}, "notes": ["The moments are spins alone, and a site's is that within a sphere whose radius is about 0.4 of its atom's shortest bond.", "A label such as N1 counts that element's sites, in the structure's order.", "r²SCAN binds monovalent Cu in oxides too weakly against divalent Cu and the metal, by about 0.1 eV for each Cu atom in our test against measurement. So it makes Cu₂O unstable against CuO and Cu, though the real one is stable. r²SCAN binds monovalent Cu in halides too weakly against divalent Cu and the metal, by 0.3 to 0.5 eV for each Cu atom in our tests against measurement. So it makes the real CuCl, CuBr and CuI unstable, and halides with less Cu too stable.", "Without a U, the gap in r²SCAN+rVV10 of a compound with moments on an open d shell can be several times too narrow."], "caution": "Some of these results are doubtful; see the notes after them.", "structure": {"cell": {"a": 6.734, "b": 9.023, "c": 10.279, "alpha": 99.89, "beta": 98.43, "gamma": 92.45}, "sites": [["N", "2i", 0.1505, 0.346, 0.239], ["N", "2i", 0.2233, 0.4245, 0.0211], ["H", "2i", 0.0554, 0.1457, 0.47], ["H", "2i", 0.0981, 0.4085, 0.4318], ["H", "2i", 0.095, 0.9313, 0.2846], ["H", "2i", 0.1653, -0.0063, 0.0684], ["H", "2i", 0.2273, 0.1989, 0.9278], ["H", "2i", 0.262, -0.0152, 0.6107], ["H", "2i", 0.2872, 0.3233, 0.7631], ["H", "2i", 0.354, 0.8798, 0.9193], ["H", "2i", 0.3763, 0.4962, 0.6123], ["H", "2i", 0.4027, 0.1554, 0.6058], ["H", "2i", 0.4043, 0.7714, 0.6921], ["H", "2i", 0.4533, 0.8499, 0.1761], ["H", "2i", 0.5255, 0.9873, 0.6143], ["Cu", "2i", 0.2058, 0.5491, 0.1919], ["C", "2i", 0.088, 0.1652, 0.3741], ["C", "2i", 0.111, 0.3134, 0.3541], ["C", "2i", 0.1072, 0.0479, 0.2711], ["C", "2i", 0.1468, 0.0821, 0.1503], ["C", "2i", 0.1658, 0.2322, 0.1366], ["C", "2i", 0.2072, 0.2805, 0.0154], ["C", "2i", 0.2671, 0.5054, 0.9251], ["C", "2i", 0.285, 0.6636, 0.9733], ["C", "2i", 0.3004, 0.4445, 0.796], ["C", "2i", 0.3364, 0.7586, 0.8865], ["C", "2i", 0.3501, 0.5408, 0.7126], ["C", "2i", 0.3659, 0.697, 0.7583], ["C", "2i", 0.4033, 0.0523, 0.6486], ["O", "2i", 0.2551, 0.7153, 0.0964], ["O", "2i", 0.4241, 0.0837, 0.7901], ["Cl", "2i", 0.2011, 0.6898, 0.3882]], "relaxed_in": "r²SCAN+rVV10", "starting_structure": "a measured one from the Crystallography Open Database"}, "values": {"magnetic_order": "antiferromagnetic", "kind_of_order_is_decided_in_this_method": false, "net_moment_μB_per_formula_unit": 0.0, "site_moments_μB": {"N1": [0.06, -0.06], "N2": [0.06, -0.06], "Cu": [0.63, -0.63], "O1": [0.07, -0.07], "Cl": [0.06, -0.06]}, "list_of_orders": [{"order": "spins opposed in all of the Cu–Cu pairs at 4.41 Å, all at 5.98 Å, none at 7.17 Å and all at 9.02 Å", "energy_meV_per_magnetic_atom": -0.2}, {"order": "spins opposed in all of the Cu–Cu pairs at 4.41 Å, all at 5.98 Å, all at 7.17 Å and all at 9.02 Å", "energy_meV_per_magnetic_atom": -0.2}, {"order": "the ground state's order (spins opposed in all of the Cu–Cu pairs at 4.41 Å, all at 5.98 Å, all at 7.17 Å and none at 9.02 Å)", "energy_meV_per_magnetic_atom": -0.2}, {"order": "spins opposed in all of the Cu–Cu pairs at 4.41 Å, none at 5.98 Å, none at 7.17 Å and all at 9.02 Å", "energy_meV_per_magnetic_atom": -0.2}, {"order": "parallel spins", "energy_meV_per_magnetic_atom": 0}]}, "ground_state": {"method": "r²SCAN+rVV10", "program": "dft", "energy_above_hull_meV_per_atom": 229}, "notes_on_the_results": {"notes": ["By their coarse meshes of k-points, the list's energies can be several meV off.", "The lowest orders that were compared lie within 1 meV per magnetic atom of each other, so in this method the crystal would order only below about 10 K, if at all, unless other pairs of spins couple more strongly.", "Its volume ends 7% smaller than in the measured structure from which it began. The calculation leaves out thermal and zero-point expansion.", "The magnetic order is undecided, since the lowest states are too close to rank with confidence. One of them has a net moment of 1.0 μB per formula unit, and the values are for another. Spins are opposed in all of the Cu–Cu pairs at 4.41 Å and in all at 5.98 Å. The spins form alternating (001) layers, 3.8 to 6.2 Å apart.", "This is the lowest state found from 17 collinear starts. The list's distances and energies, per Cu, are from rougher runs with fewer k-points, on the structure relaxed from parallel spins. With the full k-points, and relaxed only where that promised a gain, this state lies 0.2 meV per Cu below parallel spins. Relaxing this order promised next to no gain, so its structure is the one to which the parallel start relaxed. In the rougher runs, an opposed order at −0.2 meV per Cu has a gap in r²SCAN+rVV10 that is 0.06 eV wider than parallel spins'. The list leaves out further states, from −0.2 up."]}}